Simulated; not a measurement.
{"series": "Ions by the loss of CO from Ru(allyl)(CO)X, in the gas", "what_changes": "the ligand X", "about": "These values are gathered from the members' own records, and the series may have further members that aren't given here. A pair of members is compared in the methods that have both. The methods disagree on it if two put it in opposite orders, each by more than any stated margin, and it's otherwise too close to tell if one is within that margin. Signs are counted likewise. A percentage is null where the mean size is within the margin. Agreement between methods doesn't show that they're right.", "quantities": [{"quantity": "the threshold at 0 K of dissociative ionisation, in eV", "methods_and_checks": ["A threshold is the least energy that an electron has to bring for the parts at rest, with no barrier or resonance calculated, and a negative one means that the step gives out energy. Single points in PySCF, in a triple-zeta basis with diffuse functions (quadruple zeta for CCSD(T)), on ωB97X-D3(BJ) structures, with a shared spin–orbit shift and, unless the value is vertical, zero-point energy. A member may never have been made. Each ion has the lowest form that any start reached. Other isomers weren't searched for, and may lie lower. The check that follows covers only the members that are marked as within it. On 16 measured thresholds of dissociative ionisation (of halomethanes, three hydrides and three carbonyls), ωB97M-V is off by a mean of 0.25 eV (2.1%), which passes the limit of 3% that was set beforehand, as do its trends."], "members": [{"member": "e⁻ + RuCp(allyl)(CO) → RuCp(allyl)⁺ + CO + 2 e⁻ (X = Cp)", "ωB97M-V": 8.63, "PBE0-D3(BJ)": 8.87, "r²SCAN-D4": 8.97, "B2GP-PLYP-D3(BJ)": 9.04}, {"member": "e⁻ + Ru(allyl)Br(CO) → Ru(allyl)Br⁺ + CO + 2 e⁻ (X = Br)", "note": "The methods disagree on the spin of Ru(allyl)Br⁺: the doublet is lower in B2GP-PLYP-D3(BJ), by up to 0.09 eV. The relaxed Ru(allyl)Br⁺ is taken as the quartet in every method.", "ωB97M-V": 9.68, "PBE0-D3(BJ)": 9.89, "r²SCAN-D4": 10.06, "B2GP-PLYP-D3(BJ)": 10.31, "CCSD(T)": 10.02}, {"member": "e⁻ + Ru(allyl)I(CO) → Ru(allyl)I⁺ + CO + 2 e⁻ (X = I)", "note": "The methods disagree on the spin of Ru(allyl)I⁺: the quartet is lower in PBE0-D3(BJ) and r²SCAN-D4, by up to 0.13 eV. The relaxed Ru(allyl)I⁺ is taken as the doublet in every method.", "ωB97M-V": 9.63, "PBE0-D3(BJ)": 9.93, "r²SCAN-D4": 10.1, "B2GP-PLYP-D3(BJ)": 10.07, "CCSD(T)": 9.87}], "agreement": {"margin": 0.05, "all methods": {"on_each_member's_sign": {"agree": 3, "disagree": 0}, "on_each_pair's_order": {"agree": 2, "disagree": 0, "too_close_to_tell": 1}}, "PBE0-D3(BJ) against ωB97M-V": {"on_each_member's_sign": {"agree": 3, "disagree": 0}, "on_each_pair's_order": {"agree": 2, "disagree": 0, "too_close_to_tell": 1}, "mean_difference": 0.25, "mean_absolute_difference_as_percent_of_the_mean_size": 2.7, "mean_absolute_difference_in_changes_between_members_as_percent_of_their_mean_size": 8.6}, "r²SCAN-D4 against ωB97M-V": {"on_each_member's_sign": {"agree": 3, "disagree": 0}, "on_each_pair's_order": {"agree": 2, "disagree": 0, "too_close_to_tell": 1}, "mean_difference": 0.397, "mean_absolute_difference_as_percent_of_the_mean_size": 4.3, "mean_absolute_difference_in_changes_between_members_as_percent_of_their_mean_size": 12.4}, "B2GP-PLYP-D3(BJ) against ωB97M-V": {"on_each_member's_sign": {"agree": 3, "disagree": 0}, "on_each_pair's_order": {"agree": 2, "disagree": 0, "too_close_to_tell": 1}, "mean_difference": 0.493, "mean_absolute_difference_as_percent_of_the_mean_size": 5.3, "mean_absolute_difference_in_changes_between_members_as_percent_of_their_mean_size": 21.0}, "CCSD(T) against ωB97M-V": {"on_each_member's_sign": {"agree": 2, "disagree": 0}, "on_each_pair's_order": {"agree": 0, "disagree": 0, "too_close_to_tell": 1}, "mean_difference": 0.29, "mean_absolute_difference_as_percent_of_the_mean_size": 3.0, "mean_absolute_difference_in_changes_between_members_as_percent_of_their_mean_size": null}}}, {"quantity": "the threshold at 0 K of dissociative attachment, with the electron on what remains, in eV", "methods_and_checks": ["A threshold is the least energy that an electron has to bring for the parts at rest, with no barrier or resonance calculated, and a negative one means that the step gives out energy. Single points in PySCF, in a triple-zeta basis with diffuse functions (quadruple zeta for CCSD(T)), on ωB97X-D3(BJ) structures, with a shared spin–orbit shift and, unless the value is vertical, zero-point energy. A member may never have been made. Each ion has the lowest form that any start reached. Other isomers weren't searched for, and may lie lower. Thresholds of attachment aren't checked against measurements."], "members": [{"member": "e⁻ + RuCp(allyl)(CO) → RuCp(allyl)⁻ + CO (X = Cp)", "note": "ωB97M-V lies 0.31 eV outside the other functionals' range for this value, so the main value is unsure. In smaller compounds of transition metals where it did so, CCSD(T) usually lay towards the others.", "ωB97M-V": 1.28, "PBE0-D3(BJ)": 1.59, "r²SCAN-D4": 1.66, "B2GP-PLYP-D3(BJ)": 1.66}, {"member": "e⁻ + Ru(allyl)Br(CO) → Ru(allyl)Br⁻ + CO (X = Br)", "ωB97M-V": -0.03, "PBE0-D3(BJ)": 0.43, "r²SCAN-D4": 0.7, "B2GP-PLYP-D3(BJ)": 0.49, "CCSD(T)": 0.22}, {"member": "e⁻ + Ru(allyl)I(CO) → Ru(allyl)I⁻ + CO (X = I)", "ωB97M-V": -0.13, "PBE0-D3(BJ)": 0.34, "r²SCAN-D4": 0.61, "B2GP-PLYP-D3(BJ)": 0.43, "CCSD(T)": 0.14}], "agreement": {"margin": 0.05, "all methods": {"on_each_member's_sign": {"agree": 1, "disagree": 1, "too_close_to_tell": 1}, "on_each_pair's_order": {"agree": 3, "disagree": 0}}, "PBE0-D3(BJ) against ωB97M-V": {"on_each_member's_sign": {"agree": 1, "disagree": 1, "too_close_to_tell": 1}, "on_each_pair's_order": {"agree": 3, "disagree": 0}, "mean_difference": 0.413, "mean_absolute_difference_as_percent_of_the_mean_size": 86.1, "mean_absolute_difference_in_changes_between_members_as_percent_of_their_mean_size": 11.3}, "r²SCAN-D4 against ωB97M-V": {"on_each_member's_sign": {"agree": 1, "disagree": 1, "too_close_to_tell": 1}, "on_each_pair's_order": {"agree": 3, "disagree": 0}, "mean_difference": 0.617, "mean_absolute_difference_as_percent_of_the_mean_size": 128.5, "mean_absolute_difference_in_changes_between_members_as_percent_of_their_mean_size": 25.5}, "B2GP-PLYP-D3(BJ) against ωB97M-V": {"on_each_member's_sign": {"agree": 1, "disagree": 1, "too_close_to_tell": 1}, "on_each_pair's_order": {"agree": 3, "disagree": 0}, "mean_difference": 0.487, "mean_absolute_difference_as_percent_of_the_mean_size": 101.4, "mean_absolute_difference_in_changes_between_members_as_percent_of_their_mean_size": 12.8}, "CCSD(T) against ωB97M-V": {"on_each_member's_sign": {"agree": 0, "disagree": 1, "too_close_to_tell": 1}, "on_each_pair's_order": {"agree": 1, "disagree": 0}, "mean_difference": 0.26, "mean_absolute_difference_as_percent_of_the_mean_size": 325.0, "mean_absolute_difference_in_changes_between_members_as_percent_of_their_mean_size": 20.0}}}]}